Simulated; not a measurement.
{"formula": "NaNd(SO4)2", "space_group": "P-1", "property": "elastic stiffness", "method": {"name": "r²SCAN, from the stresses under strains of about 1% with the atoms relaxed, at 0 K", "program": "our DFT code", "known_error": "In our tests of r²SCAN on semiconductors and insulators without moments, the bulk modulus was typically 6% from the measured one (167 crystals), and the shear modulus 4%, mostly too high (57)."}, "notes": ["The constants are the independent ones, in Voigt's notation, with x along a and y in the plane of a and b.", "The first three moduli are a polycrystal's, as Hill's means of Reuss's and Voigt's bounds, and they give the sound speeds and the Debye temperature. The hydrostatic bulk modulus is a single crystal's, in the limit of zero pressure. The minimum conductivity is Cahill's estimate of what vibrations alone would carry in the same solid fully disordered, at high temperature, and isn't the crystal's.", "An elastically stable crystal can still have unstable vibrations.", "With 4f held in the core, any softening from those electrons' order or their response to a strain is left out. In our tests on 19 such crystals of trivalent lanthanides, eight of them elements, the bulk modulus was typically 4% from the measured one.", "The remaining notes are on the crystal's structure and ground state.", "Nd is calculated as trivalent, with its 4f electrons held in the core, so their moment and levels are left out. Its PAW file is pslibrary's, regenerated with an added f projector that was set by agreement with VASP.", "The gap in r²SCAN is usually too narrow, but the 4f levels that are left out, above all Pr's and Tb's, can really lie inside a wide gap, and make the real one narrower still."], "values": {"bulk_modulus_GPa": 65.8, "shear_modulus_GPa": 31.3, "young_modulus_GPa": 81.1, "poisson_ratio": 0.29, "elastically_stable": true, "elastic_constants_GPa": {"C11": 159, "C12": 39.7, "C13": 33.6, "C22": 131, "C23": 35.4, "C33": 113, "C44": 18.9, "C55": 27.3, "C66": 30.7, "C14": 4.9, "C15": 5.1, "C16": 6.6, "C24": 3.0, "C25": 0.2, "C26": 7.0, "C34": 8.8, "C35": -5.3, "C36": 9.0, "C45": 6.1, "C46": -0.6, "C56": 3.4}, "density_g_per_cm3": 3.89, "hydrostatic_bulk_modulus_GPa": 62.9, "bulk_modulus_bounds_GPa": [62.9, 68.8], "shear_modulus_bounds_GPa": [27.7, 34.9], "universal_anisotropy_index": 1.4, "bulk_over_shear_modulus": 2.1, "young_moduli_along_x_y_z_GPa": [140, 113, 91.7], "linear_compressibilities_along_x_y_z_per_TPa": [3.85, 4.93, 7.12], "longitudinal_sound_speed_km_per_s": 5.26, "transverse_sound_speed_km_per_s": 2.84, "mean_sound_speed_km_per_s": 3.17, "debye_temperature_K": 403, "minimum_lattice_thermal_conductivity_W_per_m_K": 1.1}, "measured": ["Measured: density 3.88 g/cm³ (X-ray density).", "Measured: density 3.85 g/cm³ (pycnometry)."], "structure": {"cell": {"a": 6.313, "b": 6.952, "c": 7.123, "alpha": 99.05, "beta": 96.35, "gamma": 90.7}, "sites": [["Na", "2i", 0.0595, 0.193, 0.2876], ["Nd", "2i", 0.3618, 0.6947, 0.2048], ["S", "2i", 0.1323, 0.3177, 0.7856], ["S", "2i", 0.4361, 0.7873, 0.7144], ["O", "2i", 0.0023, 0.1608, 0.8406], ["O", "2i", 0.0175, 0.5268, 0.2494], ["O", "2i", 0.247, 0.2458, 0.621], ["O", "2i", 0.2856, 0.7927, 0.5404], ["O", "2i", 0.3026, 0.393, 0.9445], ["O", "2i", 0.3115, 0.794, 0.879], ["O", "2i", 0.4108, 0.0446, 0.2535], ["O", "2i", 0.4399, 0.391, 0.3126]], "relaxed_in": "r²SCAN", "starting_structure": "a measured one from the Crystallography Open Database"}, "ground_state": {"method": "r²SCAN", "program": "our DFT code", "energy_above_hull_meV_per_atom": 0, "magnetic_order_without_4f_moments": "none"}, "run_times": {"this_property": ["Our DFT code, r²SCAN relaxation in a fixed cell for the elastic constants, 5 runs (24 atoms, 72 k-points): from 18 s (5 steps) to 46 s (6 steps) on 16 vCPUs, summing to 2.7 min.", "Our DFT code, r²SCAN relaxation in a fixed cell for the elastic constants, 8 runs (24 atoms, 72 k-points): from 27 s (2 steps) to 4.8 min (6 steps) on 4 vCPUs, summing to 12 min.", "Together these used 94 vCPU-minutes."]}}